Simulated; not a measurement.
{"material": "A free film of tetragonal (P4₂/nmc) ZrO2 with (101) faces, 5 layers of cations thick, in a 2×1 cell, at its crystal's own lattice, bare", "series": ["A free film of tetragonal (P4₂/nmc) ZrO2 with (101) faces, 5 layers of cations thick, at its crystal's own lattice, bare. What changes is the cell, in which a larger one allows more reconstructions.", "A free film of a compound in the phase tetragonal (P4₂/nmc) with (101) faces, 5 layers of cations thick, in a 2×1 cell, at its crystal's own lattice, bare. What changes is the compound."], "method": "Plane-wave PAW DFT in VASP 6.6.1, with static nuclei and a 600 eV cutoff, on a neutral periodic film of Zr40O80 with 14 Å of vacuum and a dipole correction. It was cut from the crystal's r²SCAN+rVV10 structure (indexed on a cell of 3.595, 3.595 and 5.204 Å at 90.0°, 90.0° and 90.0°), with a face of 14.379 × 7.275 Å at 60.4°. Energies are on a 1×1 k-mesh that is shifted off Γ. Levels are on a 1×2 one with Γ, which can miss a band's edge, and so are HSE06's energies, as differences from r²SCAN+rVV10's. One-shot HSE06 is HSE06's energy and levels on r²SCAN+rVV10's orbitals, without self-consistency. There is no vibrational energy, substrate or electrode. The learned potential PET-MAD, with an electrostatic term of ours, relaxed 417 arrangements of a face on 1 cut between the layers of cations, with the inside held, and then 14 whole films. With its steps, r²SCAN+rVV10 relaxed 1 structure. No larger cell was searched, and no other phase unless the film fell into it. Every atom was free, with no symmetry. The other functionals' values are single points on that structure and on its crystal's. By our own marks, a film keeps its phase if at most a twentieth of its middle layers' bonds break, as few are new, and as vectors they lie within 0.3 Å of the crystal's on average, and keep 40% of the differences between their lengths. A bond that moves by over 1.2 Å counts as broken.", "known_errors": ["r²SCAN+rVV10's bare surface energies, as means over Wulff shapes, against 17 measured on oxides, nearly all by calorimetry on powders: 28% off on average (our mark is 25%), and 7 are too large in size; the changes between them are 79% off (mark 50%), and 37 of 49 go the right way. This missed our marks. The measurements disagree too: monoclinic ZrO2 has 3.45 J/m² by its heat of solution (Radha et al., 2009), and 1.93 by that of adsorbing water (Drazin and Castro, 2015).", "r²SCAN+rVV10's shifts of the outer atoms, against 18 from diffraction on TiO2, Al2O3, MgO and ZnO: 64% off on average (our mark is 40%), and 12 are too large in size; 16 of 18 have the right sign. This missed our marks.", "The crystals' ionisation energies in HSE06, one-shot or self-consistent, against 9 from photoemission on oxides and GaN: 7% off on average (our mark is 10%), and 3 are too large in size; the changes between them are 71% off (mark 50%), and 24 of 27 go the right way. This missed our marks.", "A search with twice the effort, from another seed, found a lower form, by over 0.02 J/m², in 0 of 40 bare films that keep their phase. The largest gain was 0.00 J/m², or 0% of their mean surface energy.", "The records give the forms so found, but a film with no such start may have missed as much.", "In PBEsol, Quantum ESPRESSO's energies for each area differ from VASP's by 1.1% on average, in 82 of our bare films.", "On average over the 319 of our bare ZrO2 films that had both, one-shot HSE06 differs from self-consistent HSE06 by 0.2% in the energy for each area, +0.05 eV (+0.6%) in the ionisation energy and +0.12 eV (+2.4%) in the gap."], "thickness_at_the_crystal's_density_nm": 1.48, "r²SCAN+rVV10_phase": "Of the 128 bonds that its middle has as cut, it has broken 0, and it has made 0 new. As vectors they lie 0.04 Å from the crystal's, and have 91% of the differences between their lengths. The coordination there is 6.9. So it keeps its phase.", "energies": {"about": "The film's energy over that of its crystal, for the area of its two faces, so it's their mean.", "surface_energy_J_per_m2": {"r²SCAN+rVV10": 1.46, "r²SCAN": 1.238, "PBEsol": 1.191, "LDA": 1.411, "one-shot HSE06": 1.159, "spread_as_percent_of_the_main_value": 21}, "the_compound's_usual_phase": "monoclinic (P2₁/c)", "the_film's_energy_over_that_phase's_crystal_meV_per_cation": {"r²SCAN+rVV10": 475.4, "r²SCAN": 431.1, "PBEsol": 416.6, "LDA": 455.1, "one-shot HSE06": 425.6}, "its_own_crystal's_part_of_that_meV_per_cation": {"r²SCAN+rVV10": 60.9, "r²SCAN": 79.8, "PBEsol": 78.7, "LDA": 54.7, "one-shot HSE06": 96.6}}, "r²SCAN+rVV10_stress": {"about": "The film's stress beyond its crystal's, as the mean of its two faces. It's positive where a face would shrink, and x is along the cell's first axis.", "surface_stress_N_per_m": {"xx": 5.28, "yy": 4.5, "xy": 0.03}}, "levels_eV": {"the_top's_vacuum_over_the_bottom's": {"r²SCAN+rVV10": 0.0, "r²SCAN": 0.0, "PBEsol": 0.0, "LDA": 0.0}, "about_the_edges": "Against the vacuum beside each face. The film's own edges are its last filled and first empty levels, wherever in the film they lie. The crystal's edges are those of the bulk, placed by the mean potential at the middle layers' cations, so they leave out surface states and confinement.", "the_film's_own_edges": {"r²SCAN+rVV10": {"top": {"ionisation_energy": 7.15, "electron_affinity": 2.92}, "bottom": {"ionisation_energy": 7.15, "electron_affinity": 2.92}, "gap": 4.22}, "one-shot HSE06": {"top": {"ionisation_energy": 7.89, "electron_affinity": 2.43}, "bottom": {"ionisation_energy": 7.89, "electron_affinity": 2.43}, "gap": 5.46}}, "the_crystal's_edges": {"r²SCAN+rVV10": {"top": {"ionisation_energy": 7.58, "electron_affinity": 2.99}, "bottom": {"ionisation_energy": 7.58, "electron_affinity": 2.99}, "gap": 4.59}, "one-shot HSE06": {"top": {"ionisation_energy": 8.3, "electron_affinity": 2.51}, "bottom": {"ionisation_energy": 8.29, "electron_affinity": 2.5}, "gap": 5.79}}}, "r²SCAN+rVV10_structure": {"about": "Coordinations are Hoppe's effective ones, with their weighted bond lengths. An anion's charge is Bader's, with its hydrogens'. A face's anions are those down to 1.2 Å under its outer layer of cations.", "space_group_within_0.05_A": "P2_1", "its_cut_leaves_two_like_faces": true, "the_crystal": {"coordination": 6.7, "bond_A": 2.156, "bader_charge_e": 2.69, "anions": ["16 O on 4 cations at 2.23 Å, -1.34 e"]}, "layers_of_cations_from_the_top": {"coordination": [6.0, 6.9, 6.9, 6.9, 6.0], "bond_A": [2.16, 2.162, 2.163, 2.162, 2.161], "bader_charge_e": [2.67, 2.69, 2.69, 2.69, 2.67]}, "spacings_between_them_A": [2.905, 2.948, 2.948, 2.905], "their_changes_from_the_crystal's_percent": [-1.8, -0.3, -0.3, -1.8], "each_face's_anions_and_any_foreign_ones_inside": {"top": ["8 O on 3 cations at 2.24 Å, -1.34 e", "8 O on 4 cations at 2.21 Å, -1.34 e"], "bottom": ["8 O on 3 cations at 2.24 Å, -1.34 e", "8 O on 4 cations at 2.21 Å, -1.34 e"]}, "cell_A": [[14.379, 0.0, 0.0], [3.595, 6.325, 0.0], [0.0, 0.0, 27.5]], "fractional_positions": {"O": "0.4681 0.6159 0.7448; 0.9682 0.6159 0.7448; 0.7182 0.6158 0.7448; 0.2181 0.6159 0.7448; 0.2342 0.0632 0.7375; 0.4842 0.0632 0.7375; 0.7342 0.0633 0.7375; 0.9842 0.0634 0.7375; 0.3039 0.2881 0.6901; 0.8039 0.2881 0.6901; 0.5539 0.2882 0.6901; 0.0539 0.2882 0.6901; 0.5673 0.7256 0.6810; 0.8173 0.7256 0.6810; 0.0673 0.7257 0.6810; 0.3173 0.7257 0.6810; 0.6373 0.9476 0.6391; 0.1373 0.9477 0.6391; 0.3873 0.9477 0.6391; 0.8873 0.9477 0.6391; 0.9037 0.3881 0.6300; 0.4037 0.3881 0.6300; 0.1537 0.3882 0.6299; 0.6537 0.3881 0.6299; 0.4720 0.6134 0.5851; 0.9720 0.6134 0.5851; 0.7220 0.6134 0.5851; 0.2220 0.6134 0.5851; 0.2364 0.0527 0.5754; 0.4864 0.0527 0.5754; 0.7364 0.0526 0.5754; 0.9864 0.0527 0.5754; 0.3055 0.2772 0.5321; 0.8055 0.2772 0.5321; 0.5555 0.2772 0.5321; 0.0555 0.2772 0.5321; 0.5719 0.7133 0.5216; 0.0719 0.7133 0.5216; 0.8219 0.7133 0.5216; 0.3219 0.7133 0.5216; 0.3901 0.9408 0.4784; 0.8901 0.9408 0.4784; 0.1401 0.9407 0.4784; 0.6401 0.9407 0.4784; 0.4056 0.3768 0.4679; 0.6556 0.3768 0.4679; 0.1556 0.3768 0.4679; 0.9056 0.3768 0.4679; 0.4744 0.6014 0.4246; 0.2243 0.6014 0.4246; 0.7243 0.6014 0.4245; 0.9744 0.6014 0.4245; 0.2401 0.0407 0.4149; 0.7401 0.0407 0.4149; 0.9901 0.0407 0.4149; 0.4901 0.0407 0.4149; 0.8092 0.2659 0.3700; 0.3092 0.2659 0.3700; 0.5592 0.2660 0.3700; 0.0592 0.2660 0.3700; 0.3227 0.7065 0.3609; 0.0728 0.7065 0.3609; 0.5728 0.7065 0.3609; 0.8227 0.7065 0.3609; 0.8919 0.9284 0.3190; 0.3919 0.9284 0.3190; 0.1419 0.9285 0.3190; 0.6418 0.9286 0.3190; 0.4093 0.3660 0.3099; 0.6593 0.3661 0.3099; 0.9093 0.3660 0.3099; 0.1593 0.3661 0.3099; 0.4773 0.5908 0.2625; 0.9773 0.5909 0.2625; 0.2273 0.5910 0.2625; 0.7273 0.5910 0.2625; 0.7382 0.0384 0.2552; 0.9881 0.0383 0.2552; 0.2382 0.0383 0.2552; 0.4880 0.0383 0.2552", "Zr": "0.6461 0.9132 0.7150; 0.3961 0.9133 0.7150; 0.1461 0.9133 0.7150; 0.8961 0.9133 0.7150; 0.8952 0.4288 0.7106; 0.3952 0.4289 0.7106; 0.1452 0.4289 0.7106; 0.6452 0.4288 0.7106; 0.3143 0.2461 0.6083; 0.5643 0.2461 0.6083; 0.0643 0.2461 0.6083; 0.8143 0.2461 0.6083; 0.5620 0.7532 0.6061; 0.8120 0.7532 0.6061; 0.3120 0.7532 0.6061; 0.0620 0.7533 0.6061; 0.2317 0.5742 0.5006; 0.7317 0.5742 0.5006; 0.4818 0.5742 0.5006; 0.9817 0.5742 0.5006; 0.4803 0.0798 0.4994; 0.2303 0.0798 0.4994; 0.7303 0.0798 0.4994; 0.9803 0.0798 0.4994; 0.9001 0.9009 0.3939; 0.4001 0.9009 0.3939; 0.1501 0.9008 0.3939; 0.6501 0.9008 0.3939; 0.6487 0.4080 0.3917; 0.3987 0.4080 0.3917; 0.1487 0.4080 0.3917; 0.8987 0.4080 0.3916; 0.5707 0.2255 0.2894; 0.0707 0.2254 0.2894; 0.8207 0.2251 0.2893; 0.3207 0.2251 0.2893; 0.0644 0.7408 0.2849; 0.3144 0.7409 0.2849; 0.5644 0.7409 0.2849; 0.8144 0.7409 0.2849"}}, "run_times": ["a crystal's r²SCAN+rVV10 relaxation in VASP, with steps from PET-MAD, 2 runs (12 atoms): 274 to 305 s each on 16 vCPUs (AMD EPYC).", "a search of the faces with the learned potential PET-MAD, 4 runs (60 to 120 atoms): 182 to 1,067 s each on 16 vCPUs (AMD EPYC, Intel Xeon).", "a film's r²SCAN+rVV10 relaxation in VASP, with steps from PET-MAD, 2 runs (60 atoms): 1,283 to 1,482 s each on 16 vCPUs (AMD EPYC).", "a film's r²SCAN+rVV10 relaxation in VASP, with steps from PET-MAD (120 atoms): 1,761 s on 32 vCPUs (Intel Xeon).", "relaxations with the learned potential PET-MAD, 2 runs (60 atoms): 54 to 81 s each on 8 vCPUs (AMD EPYC, Intel Xeon).", "a film's single points in VASP, in r²SCAN+rVV10, r²SCAN, PBEsol and the LDA, with Bader's charges by critic2 (120 atoms): 2,503 s on 32 vCPUs (AMD EPYC).", "a film's one-shot HSE06 single point in VASP, after one in r²SCAN+rVV10 (120 atoms): 3,792 s on 32 vCPUs (Intel Xeon).", "a crystal's single points in VASP, in r²SCAN+rVV10, r²SCAN, PBEsol and the LDA, with Bader's charges by critic2 (24 atoms): 412 s on 8 vCPUs (AMD EPYC).", "a crystal's one-shot HSE06 single point in VASP, after one in r²SCAN+rVV10 (24 atoms): 280 s on 16 vCPUs (AMD EPYC).", "a crystal's single points in VASP, in r²SCAN+rVV10, r²SCAN, PBEsol and the LDA, with Bader's charges by critic2, 2 runs (12 atoms): 155 to 179 s each on 16 vCPUs (AMD EPYC).", "a crystal's one-shot HSE06 single point in VASP, after one in r²SCAN+rVV10, 2 runs (12 atoms): 183 to 197 s each on 8 vCPUs (AMD EPYC)."]}